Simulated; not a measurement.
{"formula": "ZrP2Se6", "space_group": "P4_2/m", "property": "orbital make-up of the electronic states", "method": {"name": "r²SCAN+rVV10, with Löwdin's projections of the states", "program": "our DFT code", "known_error": "In our tests on 61 crystals, our DFT code and VASP agreed within 0.05 eV on a centre and 1 point on a share nine times in ten, but another choice of orbitals often changes a share by 10 to 60% of itself, and typically moves a centre by 0.1 eV, or by 0.3 for an early metal's d and 0.7 for a metal's p."}, "notes": ["Our DFT code projects the states on free atoms' orbitals, made orthogonal by Löwdin's method, and our own script averages over energy, so counts and shares are approximate.", "A shell's centre is the mean energy of the middle 80% of its filled states, over all its element's atoms, and its marks are the means around their 10% and 90% points. Its count includes its share of the bonds, so a formally empty shell has one too.", "Energies are from the valence-band top, and states are counted down to −17 eV. A shell may have gaps between its marks, so its centre is a mean and needn't be a level. Weight in a distant band can pull a mark far out, and the centre too.", "The shares of the highest filled and the lowest empty state are means over any states that are degenerate with them. Those within 0.3 eV can differ, since a flatter band nearby can outweigh that state.", "The rest of the states lies in shells that aren't named, such as most elements' outer s, or in no orbital, as between the atoms. Most metals' empty p shells aren't projected on, so their neighbours' counts and shares take in part of that weight.", "These states are calculated without spin–orbit coupling, which would split Se 4p.", "The remaining notes are on the crystal's structure and ground state.", "The gap in r²SCAN+rVV10 is typically 20 to 30% too narrow, by our tests."], "values": {"filled_shells": {"Zr 4d": {"electrons_per_atom": 2.7, "centre_eV": -2.67, "lower_mark_eV": null, "upper_mark_eV": -1.0}, "P 3p": {"electrons_per_atom": 3.0, "centre_eV": null, "lower_mark_eV": null, "upper_mark_eV": -3.0}, "Se 4p": {"electrons_per_atom": 4.4, "centre_eV": -2.61, "lower_mark_eV": -6.0, "upper_mark_eV": -0.7}}, "shares_within_0.3_eV_of_the_valence_band_top_percent": {"Se 4p": 93, "Zr 4d": 4, "P 3p": 1, "the rest": 2}, "shares_within_0.3_eV_of_the_conduction_band_bottom_percent": {"Zr 4d": 50, "Se 4p": 26, "P 3p": 4, "the rest": 19}, "shares_of_the_highest_filled_state_percent": {"Se 4p": 97, "Zr 4d": 1, "the rest": 2}, "shares_of_the_lowest_empty_state_percent": {"Zr 4d": 48, "Se 4p": 20, "P 3p": 8, "the rest": 23}}, "structure": {"cell": {"a": 6.954, "c": 10.042}, "sites": [["Zr", "2e", 0, 0, 0.25], ["P", "4j", 0.0562, 0.3486, 0], ["Se", "4j", 0.193, 0.8441, 0], ["Se", "8k", 0.2181, 0.3113, 0.1832]], "relaxed_in": "r²SCAN+rVV10", "starting_structure": "a guess, made by putting other elements into another crystal's structure, and relaxing or resizing it with learned potentials"}, "ground_state": {"method": "r²SCAN+rVV10", "program": "our DFT code", "energy_above_hull_meV_per_atom": 13, "magnetic_order": "none"}, "notes_on_the_results": {"notes": ["Part of P 3p lies far down, among the s bands, which pull its lower mark down to −13.3 eV, and can pull its centre too, which comes out at −6.83 eV, so neither is given as a value.", "Part of Zr 4d lies far down, among the s bands, which pull its lower mark down to −8.9 eV, so that isn't given as a value.", "The remaining notes are on the crystal's structure and ground state.", "The crystal lies 13 meV per atom above another structure of this formula, one from Alexandria in space group R3."]}, "run_times": {"this_property": ["Our DFT code, r²SCAN+rVV10 single point with density of states (18 atoms, 48 k-points, 384-point k-mesh for the density of states): 42 s on 16 vCPUs (AMD EPYC)."]}}